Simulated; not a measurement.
{"formula": "LaInO3", "space_group": "Pnma", "property": "phonon spectrum", "method": {"name": "harmonic phonons by finite displacements in r²SCAN", "program": "The DFT code for the forces and phonopy 4.13 for the interpolation, with our own scripts for the force constants and sums", "known_error": "In our tests of r²SCAN on insulators without moments, the highest optical frequency at Γ, without any longitudinal shift, was typically 1.3% from the measured one (91 crystals) and the entropy at 298 K 1.2% (62), with nine in ten within about 6 and 4%, but one soft polar mode was 30% too low."}, "notes": ["The force constants are from frozen waves at 8 distinct wavevectors, on a superlattice that is at least 11 Å across.", "The LO–TO splitting is from Born charges and ε∞ found by perturbation theory with r²SCAN.", "The sums over the modes are given whether or not the crystal survives to each temperature, and leave out anharmonicity and thermal expansion.", "An instability between the calculated wavevectors could be missed, as could a weak one to a uniform strain.", "The Debye temperature is that of a Debye spectrum with the same mean frequency, and can lie far from the usual one, which rests on the sound waves.", "The dispersion's lines are in the reciprocal axes of the conventional cell, and run from Γ up to the wave that doubles the primitive cell. A point with * is interpolated, which is least sure for the lowest branches, and can make a real mode imaginary. At ζ = 0 the longitudinal modes have their shift for that direction.", "Wavevectors q are in the reciprocal axes of the conventional cell.", "The remaining notes are on the crystal's structure and ground state.", "The gap in r²SCAN is typically 20 to 30% too narrow, by our tests."], "caution": "The crystal's structure or ground state is in some doubt; see the notes after the results.", "values": {"has_imaginary_modes": false, "highest_frequency_cm-1": 611, "optical_frequencies_at_gamma_cm-1": [75, 98, 100, 104, 106, 108, 112, 120, 124, 124, 126, 136, 138, 148, 150, 180, 181, 182, 194, 195, 201, 214, 216, 223, 234, 236, 246, 252, 252, 260, 265, 301, 307, 308, 325, 328, 342, 358, 363, 383, 383, 387, 400, 402, 417, 455, 480, 481, 488, 503, 508, 512, 525, 543, 562, 602, 611], "frequencies_at_zone_boundary_cm-1": {"q = (0, 1/2, 0)": [56, 56, 63, 63, 85, 85, 102, 102, 111, 111, 127, 127, 130, 130, 134, 134, 168, 168, 177, 177, 184, 184, 190, 190, 230, 230, 230, 230, 243, 243, 252, 252, 260, 260, 298, 298, 339, 339, 341, 341, 370, 370, 386, 386, 408, 408, 440, 440, 468, 468, 473, 473, 508, 508, 533, 533, 573, 573, 609, 609], "q = (1/2, 0, 1/2)": [66, 66, 67, 67, 89, 89, 97, 97, 98, 98, 116, 116, 132, 132, 139, 139, 155, 155, 188, 188, 189, 189, 189, 189, 192, 192, 222, 222, 260, 260, 272, 272, 278, 278, 302, 302, 330, 330, 341, 341, 358, 358, 366, 366, 399, 399, 470, 470, 486, 486, 493, 493, 514, 514, 526, 526, 582, 582, 593, 593], "q = (1/2, 1/2, 0)": [66, 66, 66, 66, 85, 85, 85, 85, 111, 111, 111, 111, 161, 161, 161, 161, 173, 173, 173, 173, 183, 183, 183, 183, 206, 206, 206, 206, 247, 247, 247, 247, 297, 297, 297, 297, 348, 348, 348, 348, 358, 358, 358, 358, 458, 458, 458, 458, 478, 478, 478, 478, 485, 485, 485, 485, 604, 604, 604, 604], "q = (1/2, 0, 0)": [72, 72, 78, 78, 86, 86, 93, 93, 112, 112, 115, 115, 120, 120, 160, 160, 162, 162, 183, 183, 184, 184, 187, 187, 204, 204, 222, 222, 247, 247, 252, 252, 284, 284, 312, 312, 319, 319, 353, 353, 359, 359, 373, 373, 441, 441, 451, 451, 472, 472, 489, 489, 495, 495, 504, 504, 599, 599, 604, 604], "q = (0, 0, 1/2)": [73, 73, 75, 75, 79, 79, 88, 88, 108, 108, 118, 118, 136, 136, 152, 152, 161, 161, 172, 172, 179, 179, 192, 192, 204, 204, 231, 231, 236, 236, 239, 239, 278, 278, 322, 322, 325, 325, 341, 341, 353, 353, 358, 358, 435, 435, 454, 454, 461, 461, 494, 494, 503, 503, 506, 506, 601, 601, 604, 604], "q = (0, 1/2, 1/2)": [76, 76, 79, 79, 86, 86, 89, 89, 99, 99, 107, 107, 149, 149, 152, 152, 169, 169, 176, 176, 181, 181, 182, 182, 201, 201, 229, 229, 231, 231, 240, 240, 283, 283, 313, 313, 326, 326, 336, 336, 360, 360, 361, 361, 446, 446, 464, 464, 468, 468, 470, 470, 491, 491, 509, 509, 604, 604, 606, 606], "q = (1/2, 1/2, 1/2)": [78, 78, 78, 78, 85, 85, 85, 85, 110, 110, 110, 110, 132, 132, 132, 132, 175, 175, 175, 175, 185, 185, 185, 185, 214, 214, 214, 214, 268, 268, 268, 268, 279, 279, 279, 279, 336, 336, 336, 336, 362, 362, 362, 362, 451, 451, 451, 451, 478, 478, 478, 478, 515, 515, 515, 515, 593, 593, 593, 593]}, "dispersion_cm-1": {"(ζ, 0, 0)": {"ζ = 0": [0, 0, 0, 75, 100, 101, 104, 106, 108, 112, 120, 123, 124, 126, 136, 138, 150, 155, 180, 182, 189, 194, 195, 201, 214, 216, 223, 234, 236, 246, 252, 259, 265, 301, 307, 308, 325, 328, 342, 348, 358, 383, 383, 387, 400, 402, 417, 421, 455, 481, 488, 491, 503, 508, 525, 543, 562, 602, 609, 611], "ζ = 1/4*": [40, 45, 73, 81, 91, 99, 99, 101, 102, 110, 118, 121, 121, 131, 139, 147, 148, 153, 179, 181, 192, 193, 197, 201, 203, 212, 228, 228, 230, 247, 255, 257, 273, 292, 310, 311, 326, 329, 333, 349, 358, 374, 380, 381, 411, 426, 434, 444, 454, 479, 486, 490, 491, 506, 515, 530, 580, 602, 607, 608], "ζ = 1/2": [72, 72, 78, 78, 86, 86, 93, 93, 112, 112, 115, 115, 120, 120, 160, 160, 162, 162, 183, 183, 184, 184, 187, 187, 204, 204, 222, 222, 247, 247, 252, 252, 284, 284, 312, 312, 319, 319, 353, 353, 359, 359, 373, 373, 441, 441, 451, 451, 472, 472, 489, 489, 495, 495, 504, 504, 599, 599, 604, 604]}, "(0, ζ, 0)": {"ζ = 0": [0, 0, 0, 75, 98, 100, 104, 106, 112, 116, 120, 123, 124, 136, 138, 148, 150, 152, 180, 181, 182, 194, 201, 214, 216, 218, 234, 236, 243, 246, 252, 252, 260, 265, 301, 307, 308, 328, 342, 358, 363, 383, 383, 387, 400, 402, 417, 453, 455, 480, 481, 488, 504, 512, 525, 543, 562, 581, 602, 611], "ζ = 1/4*": [29, 33, 54, 74, 87, 90, 99, 104, 110, 117, 124, 125, 126, 135, 139, 145, 149, 165, 173, 183, 185, 187, 194, 205, 220, 223, 233, 241, 242, 243, 248, 254, 259, 263, 299, 303, 319, 334, 342, 353, 365, 378, 386, 386, 404, 410, 413, 458, 461, 469, 477, 484, 505, 511, 526, 540, 566, 579, 605, 611], "ζ = 1/2": [56, 56, 63, 63, 85, 85, 102, 102, 111, 111, 127, 127, 130, 130, 134, 134, 168, 168, 177, 177, 184, 184, 190, 190, 230, 230, 230, 230, 243, 243, 252, 252, 260, 260, 298, 298, 339, 339, 341, 341, 370, 370, 386, 386, 408, 408, 440, 440, 468, 468, 473, 473, 508, 508, 533, 533, 573, 573, 609, 609]}, "(0, 0, ζ)": {"ζ = 0": [0, 0, 0, 75, 98, 100, 104, 107, 108, 112, 120, 123, 124, 126, 136, 148, 150, 159, 180, 181, 182, 195, 198, 201, 216, 223, 234, 236, 238, 252, 252, 260, 265, 266, 301, 307, 308, 325, 328, 358, 363, 383, 383, 387, 400, 402, 417, 455, 480, 481, 488, 496, 503, 508, 512, 525, 562, 602, 604, 611], "ζ = 1/4*": [40, 41, 80, 83, 84, 97, 98, 99, 100, 106, 112, 120, 121, 132, 144, 150, 154, 161, 167, 178, 182, 194, 204, 211, 212, 213, 222, 233, 234, 238, 247, 249, 264, 286, 311, 312, 314, 324, 333, 347, 358, 368, 377, 380, 406, 411, 421, 477, 480, 481, 491, 493, 500, 502, 506, 507, 587, 601, 603, 610], "ζ = 1/2": [73, 73, 75, 75, 79, 79, 88, 88, 108, 108, 118, 118, 136, 136, 152, 152, 161, 161, 172, 172, 179, 179, 192, 192, 204, 204, 231, 231, 236, 236, 239, 239, 278, 278, 322, 322, 325, 325, 341, 341, 353, 353, 358, 358, 435, 435, 454, 454, 461, 461, 494, 494, 503, 503, 506, 506, 601, 601, 604, 604]}}, "density_of_states": {"bin_width_cm-1": 40, "percent_of_modes": [0, 6, 13, 9, 12, 8, 8, 5, 9, 4, 3, 7, 9, 1, 4, 3]}, "mean_frequency_cm-1": 283, "mean_frequency_by_element_cm-1": {"La": 129, "In": 181, "O": 369}, "debye_temperature_of_the_mean_frequency_K": 544, "widest_gap_cm-1": 19, "branch_groups": [{"branches": 44, "range_cm-1": [0, 388], "kinetic_energy_percent": {"O": 47, "La": 27, "In": 26}}, {"branches": 12, "range_cm-1": [399, 543], "kinetic_energy_percent": {"O": 97}}, {"branches": 4, "range_cm-1": [562, 611], "kinetic_energy_percent": {"O": 96}}], "zero_point_energy_meV_per_atom": 52.7, "vibrational_free_energy_meV_per_atom": {"50 K": 52, "100 K": 50, "200 K": 38, "298 K": 17, "600 K": -85, "1000 K": -278}, "vibrational_entropy_J_per_K_mol_atoms": {"50 K": 1.9, "100 K": 6.8, "200 K": 16.4, "298 K": 24.1, "600 K": 39.9, "1000 K": 52.2}, "isochoric_heat_capacity_J_per_K_mol_atoms": {"50 K": 4.2, "100 K": 10.2, "200 K": 17.5, "298 K": 20.8, "600 K": 23.7, "1000 K": 24.5}, "isochoric_specific_heat_at_298_K_J_per_g_K": 0.345, "mean_on_site_force_constant_N_per_m": {"La": 179, "In": 274, "O": 147}, "rms_displacement_along_one_axis_at_298_K_Å": {"La": 0.076, "In": 0.064, "O": 0.091}, "rms_displacement_along_one_axis_at_0_K_Å": {"La": 0.034, "In": 0.032, "O": 0.06}, "rms_displacement_by_axis_at_298_K_Å": {"La": {"a": 0.073, "b": 0.08, "c": 0.076}, "In": {"a": 0.063, "b": 0.064, "c": 0.064}, "O": {"a": 0.089, "b": 0.095, "c": 0.089}}}, "structure": {"cell": {"a": 5.95, "b": 8.251, "c": 5.735}, "sites": [["La", "4c", 0.0533, 0.25, 0.4845], ["In", "4a", 0, 0, 0], ["O", "4c", 0.4552, 0.25, 0.6129], ["O", "8d", 0.1983, 0.5597, 0.696]], "relaxed_in": "r²SCAN", "starting_structure": "a measured one from the Crystallography Open Database"}, "ground_state": {"method": "r²SCAN", "program": "dft", "energy_above_hull_meV_per_atom": 0, "magnetic_order": "none"}, "notes_on_the_results": {"notes": ["The optical frequencies at Γ are without the shift of the longitudinal modes, which takes none above the highest.", "The zone's boundary is listed only where a wave doubles the cell. The softest mode there has 50% of its kinetic energy on La, 35% on In and 15% on O, and moves the atoms mostly along c.", "The remaining notes are on the crystal's structure and ground state.", "Only estimates put some other structures of this formula higher, so one may still be lower. They rest partly on a stored DFT result in the DFT code's r²SCAN, and partly on structures that a learned potential relaxed, and DFT didn't."]}, "run_times": {"this_property": ["r²SCAN single point (20 atoms, 64 k-points): 30 s on 4 vCPUs (AMD EPYC).", "r²SCAN single point, 80 runs: from 12 s (20 atoms, 64 k-points) to 63 s (40 atoms, 32 k-points) on 16 vCPUs, summing to 34 min.", "r²SCAN DFPT permittivity and Born charges with their ground state (20 atoms, 36 k-points, further k-points of its own for the field's response): 65 s on 4 vCPUs (Intel Xeon).", "phonopy, phonon spectrum and thermal properties from given force constants (20 atoms): 8 s on 4 vCPUs (Intel Xeon).", "phonopy, phonon density of states from given force constants (20 atoms): 2 s on 4 vCPUs (Intel Xeon).", "phonopy, phonon dispersion from given force constants (20 atoms): 2 s on 4 vCPUs (Intel Xeon).", "Together these used 9.1 vCPU-hours."]}}